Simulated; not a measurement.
{"formula": "CaSnO3", "space_group": "Pnma", "property": "point defect", "of": {"defect": "Cl on O's site", "site": ["O", "4c", 0.4614, 0.25, 0.6036]}, "method": {"name": "r²SCAN supercell at one k-point, searched from several starting structures in PBEsol, relaxed in VASP, given its energies by single points in our DFT code, corrected for its size, and set against HSE06's band edges", "program": "VASP 6.6.1 for the supercells' structures, with our DFT code for their energies, our DFT code for the band edges and the permittivity, and pydefect 0.10.1 for the correction", "known_error": "Twenty donors' levels were 0.15 eV from measured ones on average, but the seven deeper than 0.1 eV were 0.4 off and the worst 1.4; formation energies were 0.5 eV off for Schottky and Frenkel pairs, nearly all in halides, and a like calculation of neutral oxygen vacancies was 0.8 eV off. All those tests but the oxygen vacancies' had VASP's energies for the supercells, and not our DFT code's. The cells weren't relaxed again in our DFT code, which would usually change the energies only slightly."}, "notes": ["Charges from +1 to −1 were calculated, in a supercell of 80 atoms whose images lie 11.0 Å apart. There, at one mean-value k-point, away from Γ, VASP relaxed nine defect structures with PBEsol, and then, with r²SCAN, the best at each charge that the defect held. A relaxation stops, often at its first step in the second functional, once it is predicted to gain under 4 meV more in the first or 8 meV in the second, and that gain is counted. One that runs out of steps may have up to 50 meV left. The size correction (after Kumagai and Oba) uses a static permittivity of 14 to 21 by axis. Of two sites it is on the one that is lowest at a charge of +1, by 0.07 eV in PBEsol. Its other charges were started only there, and on another site its levels may differ.", "The remaining notes are on the crystal's structure and ground state.", "The gap in r²SCAN is typically 20 to 30% too narrow, by our tests."], "caution": "Some of these results are doubtful; see the notes after them.", "structure": {"cell": {"a": 5.684, "b": 7.894, "c": 5.513}, "sites": [["Ca", "4c", 0.0533, 0.25, 0.4859], ["Sn", "4a", 0, 0, 0], ["O", "4c", 0.4614, 0.25, 0.6036], ["O", "8d", 0.2013, 0.5543, 0.6979]], "relaxed_in": "r²SCAN", "starting_structure": "a measured one from the Crystallography Open Database"}, "values": {"host_band_gap_eV": 4.19, "stable_charges": [1, 0], "further_charges_may_be_stable": true, "transition_levels": [{"charges": "+1/0", "above_valence_band_eV": 4.16, "below_conduction_band_eV": 0.02, "kind": "shallow donor"}], "formation_energy_with_fermi_level_at_valence_band_top_eV": {"+1": -0.73, "0": 3.43}, "formation_energy_with_fermi_level_in_mid_gap_eV": 1.36, "growth_for_these_energies": {"favours_the_defect": "most", "chemical_potentials_from_elements_at_0_K_eV": {"Cl": -2.07, "O": -2.8}, "in_equilibrium_with": ["elemental Sn", "solid CaCl₂ from the Materials Project", "solid SnO₂ from the Materials Project"]}}, "ground_state": {"method": "r²SCAN", "program": "our DFT code", "energy_above_hull_meV_per_atom": 0, "magnetic_order": "none"}, "notes_on_the_results": {"notes": ["Aligned by the mean electrostatic potential, HSE06's valence-band top lies 0.80 eV below r²SCAN's, and its conduction-band bottom 0.11 eV above r²SCAN's, whose gap is 3.27 eV with the supercell's settings. These values leave out spin–orbit coupling, which hardly changes the ground state's gap. Unless it is said below, a deep level stays put while those edges move, so its depth changes by that edge's shift.", "The formation energies and levels are from single points in our DFT code with r²SCAN, at the same k-point, on the structures that VASP relaxed: the perfect cell's and the defect's at a charge of +1. The elements' energies are our DFT code's too, as the chemical potentials are. The structures, the spins, the orbitals that decide which states count and the band masses are VASP's. So are r²SCAN's own gap and band edges above.", "The level (+1/0) is shallow: no deeper state of its electron was found by a search that began in PBEsol, and a hydrogen-like model with a calculated band mass of 0.41 free-electron masses binds it by roughly 0.022 eV.", "At a charge of +1, it has 2 Sn at 2.42 Å, 2 Ca at 2.53 to 2.70 Å and 2 O at 2.93 Å, where O had 2 Sn at 2.07 Å, 2 Ca at 2.32 to 2.41 Å and 2 O at 2.87 Å, and lies 0.3 Å off the site.", "At a charge of −1 the extra electrons spread widely from each of the search's usual starting structures that settled in PBEsol, whose conduction band lies too low. So four distorted starting structures were relaxed again at a k-point where that band lies 0.60 eV higher. None gave a settled structure with those electrons localised in the gap. A DX centre isn't ruled out.", "Cl₂ and O₂ are taken as no richer than at 1000 K and 1 bar, and all else is at 0 K. With the Fermi level less than 0.73 eV above the valence-band top its energy is below zero, so it would form until it had pushed the Fermi level back.", "Only the nearest neighbours are listed, so longer bonds may be left out. HSE06 often makes so wide a gap too narrow, by a few tenths of an eV or, in the widest, by over 2 eV, so levels may lie further from one edge or both than is given, and one just inside the true gap may be missed. The edges' error also passes into the formation energies of charged states, and of those with a shallow or localised carrier."]}, "run_times": {"this_property": ["Our DFT code, r²SCAN single point, 3 runs: from 11 s (20 atoms, 36 k-points) to 33 s (80 atoms, 1 k-point, charged cell) on 4 vCPUs, summing to 75 s.", "Our DFT code, HSE06 single point with band energies (20 atoms, 24 k-points, bands at 3 k-points): 56 s on 16 vCPUs (AMD EPYC).", "Our DFT code, r²SCAN single point with band energies (20 atoms, 90 k-points, bands at 4 k-points): 15 s on 4 vCPUs (AMD EPYC).", "Our DFT code, r²SCAN DFPT Γ-point phonons, permittivity and Born charges with their ground state (20 atoms, 36 k-points, further k-points of its own for the field's response): 36 s on 16 vCPUs (AMD EPYC).", "pydefect, finite-size charge corrections, 9 runs: 2 s each on 4 vCPUs (AMD EPYC), summing to 18 s.", "Its runs, timed or not, include those on the perfect crystal, and any on an element, but not those behind its hull of competing phases."]}}